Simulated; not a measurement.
{"formula": "AuSb2As2", "space_group": "C2/m", "property": "plasma frequency and Fermi velocity", "method": {"name": "r²SCAN+rVV10", "program": "The DFT code and BoltzTraP2 26.3.1", "known_error": "In our tests on 28 metals, its plasma frequencies missed the measured ones by 13% in the median and were mostly too high, most of all in the magnets Fe and FeSn, at 1.7 and 2.6 times the measured."}, "notes": ["BoltzTraP2 interpolated the bands from 7822 irreducible k-points. The sums over the Fermi surface are at 300 K, without spin–orbit coupling. The plasma frequency is Drude's, unscreened. All electrons are taken to have one mean free path λ, which isn't calculated. Correlations that make electrons heavier are left out."], "structure": {"cell": {"a": 12.186, "b": 4.008, "c": 5.153, "beta": 110.56}, "sites": [["Au", "2a", 0, 0, 0], ["Sb", "4i", 0.2055, 0, 0.7773], ["As", "4i", 0.4069, 0, 0.6708]], "relaxed_in": "r²SCAN+rVV10", "starting_structure": "a calculated one from the Alexandria database"}, "values": {"plasma_frequency_eV": 6.47, "rms_fermi_velocity_1e5_m_per_s": 11.3, "resistivity_times_mean_free_path_1e-16_ohm_m2": 13.9, "lowest_plasma_frequency_eV": 3.22, "highest_plasma_frequency_eV": 7.64, "resistivity_times_mean_free_path_along_best_axis_1e-16_ohm_m2": 10.2, "resistivity_times_mean_free_path_along_worst_axis_1e-16_ohm_m2": 43.7}, "ground_state": {"method": "r²SCAN+rVV10", "program": "dft", "energy_above_hull_meV_per_atom": 100, "magnetic_order": "none"}, "notes_on_the_results": {"notes": ["The plasma frequency is 7.64 eV at 19° from the normal to the ab plane, 7.55 along b and 3.22 at 19° from a, with a root mean square of 6.47. On their own k-mesh, these sums have 0.29 states per eV and atom at the Fermi level.", "The resistivity times λ is 10.2 × 10⁻¹⁶ Ω m² at 18° from the normal to the ab plane, 10.6 along b and 43.7 at 18° from a, with a harmonic mean of 13.9.", "The remaining notes are on the crystal's structure and ground state.", "The crystal's relaxation began in space group P-1 with 5 atoms in the primitive cell, and ended within 0.03 Å of the higher symmetry of space group C2/m."]}, "run_times": {"this_property": ["r²SCAN+rVV10 single point with band energies, 9 runs (5 atoms, 384 k-points): from 9 s (bands at 320 k-points) to 39 s (bands at 2,662 k-points) on 16 vCPUs (Intel Xeon), summing to 3.6 min.", "BoltzTraP2, band interpolation and Boltzmann transport, 3 runs (5 atoms, 3 bands): from 9 s (338 irreducible k-points) to 36 s (2,662 irreducible k-points) on 4 vCPUs (AMD EPYC), summing to 54 s.", "BoltzTraP2, band interpolation and Boltzmann transport (5 atoms, 3 bands, 7,822 irreducible k-points): 3.5 min on 32 vCPUs (AMD EPYC).", "Together these used 2.9 vCPU-hours."]}}